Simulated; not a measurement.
{"formula": "RbMnHfF7", "space_group": "Cmcm", "property": "relaxed structure and formation energy", "method": {"name": "r²SCAN+U (U = 1.7 eV on Mn)", "program": "dft", "known_error": "On oxides and halides with a U in our tests, it missed measured formation enthalpies by 0.03 eV per atom and volumes by 1% on average. Its competing phases and elements may have used any of our builds. Put on one zero, their energies agreed within 0.13 meV per atom in nine of ten, but about one magnetic run in fifty ended in another state."}, "notes": ["A learned potential took the relaxation's first steps, and DFT finished it. No distortion of lower symmetry was looked for, except any that an order of spins or orbitals brings, so the crystal may be unstable against one.", "The values with spin–orbit coupling rest on a further run, with no atom moved and the spins started along c. All the others leave it out.", "The hull is built from a list of measured and predicted phases of these elements, in the same method. Most of those were relaxed by a learned potential and then loosely by DFT, which in a few left the potential's cell as it was.", "The energies of the metals with a U, and of O₂, F₂ and Cl₂, each have a shift that is fitted to measured formation enthalpies.", "In our tests on fluorides of Cr and Co, the method favoured the metal's higher valence by about 0.2 eV per metal atom, which bears on the energy above the hull.", "A label such as F1 counts that element's sites, in the structure's order.", "The formation energy is relative to bcc Rb, Mn's fitted energy, hcp Hf and F₂'s fitted energy.", "Our list of phases has no other structure of this formula, so none was compared.", "Its gap is called direct or indirect in the zone of the magnetic cell, which is twice as large as the crystal's primitive cell and folds its bands.", "In our tests on five chlorides and bromides, the gap in r²SCAN with a U was up to 1.5 eV too narrow. We have tested no fluoride, whose gap may be several eV too narrow.", "r²SCAN+U can choose the wrong magnetic order, or give one to a crystal that really has none."], "caution": "Some of these results are doubtful; see the notes after them.", "values": {"formation_energy_eV_per_atom": -3.611, "energy_above_hull_meV_per_atom": 0, "band_gap_eV": 5.29, "gap_is_direct": true, "least_direct_gap_eV": 5.29, "density_g_per_cm3": 4.98, "volume_Å3_per_atom": 15.07, "magnetic_order": "antiferromagnetic", "kind_of_order_is_decided_in_this_method": false, "net_moment_μB_per_formula_unit": 0.0, "formation_energy_with_spin_orbit_eV_per_atom": -3.609, "band_gap_with_spin_orbit_eV": 5.29, "dimensions_of_bonding": 3, "is_polar": false, "nearest_neighbours_Å": {"Hf–F": 2.02, "Mn–F": 2.14, "Rb–F": 2.91}, "neighbours": {"Rb": "10 F (4 at 2.91, 4 at 2.92 and 2 at 3.27 Å) [8 more F at 3.92 to 3.99 Å]", "Mn": "7 F (2 at 2.14, 3 at 2.16 and 2 at 2.25 Å) [MnF₇ pentagonal bipyramid]", "Hf": "7 F at 2.02 to 2.10 Å [HfF₇ pentagonal bipyramid]", "F1": "1 Hf at 2.04 Å and 1 Mn at 2.16 Å (Hf–F–Mn 180°)", "F2": "1 Hf at 2.02 Å, 1 Mn at 2.14 Å (Hf–F–Mn 174°) and 1 Rb at 3.27 Å", "F3 and F4": "1 Hf at 2.07 to 2.10 Å, 1 Mn at 2.16 to 2.25 Å (Hf–F–Mn 111 to 114°) and 2 Rb at 2.91 to 2.92 Å"}, "shortest_distances_of_other_pairs_Å": {"Mn–Hf": 3.56, "Rb–Hf": 3.96, "Rb–Mn": 3.96}, "lowest_mixture_of_other_formulas": [{"formula": "RbHfF5", "space_group": "Cmce", "share_of_atoms": 0.7, "formation_energy_eV_per_atom": -3.874, "structure_is_from": "the Materials Project"}, {"formula": "MnF2", "space_group": "P4_2/mnm", "share_of_atoms": 0.3, "formation_energy_eV_per_atom": -2.953, "structure_is_from": "the Materials Project"}], "energy_above_that_mixture_meV_per_atom": -14}, "structure": {"cell": {"a": 6.647, "b": 10.937, "c": 8.291}, "sites": [["Rb", "4a", 0, 0, 0], ["Mn", "4c", 0, 0.3086, 0.25], ["Hf", "4c", 0, 0.6919, 0.25], ["F", "4c", 0, 0.5058, 0.25], ["F", "8f", 0, 0.2986, 0.5072], ["F", "8g", 0.1823, 0.8482, 0.25], ["F", "8g", 0.1994, 0.1419, 0.25]], "relaxed_in": "r²SCAN+U (U = 1.7 eV on Mn)", "before_relaxation": {"source": "a guess, made by putting other elements into another crystal's structure, and relaxing or resizing it with learned potentials", "space_group": "Cmcm", "cell": {"a": 6.607, "b": 10.958, "c": 8.241}, "sites": [["Rb", "4a", 0, 0, 0], ["Mn", "4c", 0, 0.3091, 0.25], ["Hf", "4c", 0, 0.6912, 0.25], ["F", "4c", 0, 0.5063, 0.25], ["F", "8f", 0, 0.3008, 0.5072], ["F", "8g", 0.1818, 0.847, 0.25], ["F", "8g", 0.1991, 0.1421, 0.25]]}}, "notes_on_the_results": {"notes": ["The lowest orders that were compared lie within 1 meV per magnetic atom of each other, so in this method the crystal would order only below about 10 K, if at all, unless other pairs of spins couple more strongly.", "Through its 7 F, Mn shares edges with 2 Hf, and corners with 3 Hf. Through its 7 F, Hf shares edges with 2 Mn, and corners with 3 Mn. That count leaves out Rb.", "The relaxed crystal is itself among the listed phases, one built by analogy with a form of RbMnZrF₇.", "The magnetic order is undecided, since the lowest states are too close to rank with confidence.", "The gap depends on the order: in r²SCAN+U and on the same k-points, another state, with a net moment of 5.0 μB per formula unit, has a gap that is 0.37 eV narrower.", "Occupations of the d shells' natural orbitals, out of 1 for each spin, with U = 1.7 eV on Mn: Mn, majority 1.00 × 4, 0.99 and minority 0.06, 0.05, 0.04, 0.02 × 2."]}, "run_times": {"relaxation_and_ground_state": ["The learned potential PET-OMat, first guess at the structure, which DFT may not use (20 atoms): 12 s on 4 vCPUs (AMD EPYC).", "r²SCAN+U single point, 9 runs (spin-polarised): from 15 s (20 atoms, 3×3×3 k-mesh, light settings) to 63 s (40 atoms, 12 k-points, light settings) on 4 vCPUs (Intel Xeon), summing to 4.2 min.", "r²SCAN+U single point, 8 runs (spin-polarised): from 15 s (40 atoms, 12 k-points, light settings) to 73 s (40 atoms, 72 k-points) on 16 vCPUs (Intel Xeon), summing to 3.8 min.", "r²SCAN+U relaxation (20 atoms, 36 k-points, spin-polarised, 5 steps): 10 s on 16 vCPUs (Intel Xeon).", "r²SCAN+U single point with band energies, 3 runs (40 atoms, spin-polarised): from 34 s (12 k-points, bands at 12 k-points) to 2.7 min (72 k-points, bands at 81 k-points) on 16 vCPUs (Intel Xeon), summing to 5.4 min.", "r²SCAN+U+SOC single point with band energies (40 atoms, 12 k-points, bands at 12 k-points): 37 s on 16 vCPUs (AMD EPYC).", "Together these used 3.0 vCPU-hours."]}}